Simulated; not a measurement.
{"formula": "BiVO4", "space_group": "I4_1/a", "property": "point defect", "of": {"defect": "Si on V's site"}, "method": {"name": "HSE06 supercell at one k-point, with the atoms held where r²SCAN left them after a search in PBEsol, and corrected for its size", "program": "VASP 6.6.1, with our DFT code for the band gap and the permittivities, and pydefect 0.10.1 for the correction", "known_error": "Only two deep acceptors' levels were checked, which were 0.06 and 0.13 eV deeper than measured."}, "notes": ["Charges from +3 to −1 were calculated, in a supercell of 60 atoms whose images lie 10.0 Å apart. There, at one mean-value k-point, away from Γ, VASP relaxed 13 defect structures with PBEsol, and then, with r²SCAN, the best at each charge that the defect held. A relaxation stops, often at its first step in the second functional, once it is predicted to gain under 4 meV more in the first or 8 meV in the second, and that gain is counted. One that runs out of steps may have up to 50 meV left. The size correction (after Kumagai and Oba) uses a static permittivity of 67 to 90 by axis.", "This Si has no valence electron left to give once the defect's charge is −1, so at +1 the further holes are on the host's atoms, some of which may have formed a new bond. Only the nearest neighbours are listed, so longer bonds may be left out.", "In such a compound of Bi and V, HSE06's gap may be too wide as well as too narrow, and the levels' depths err with it.", "The remaining notes are on the crystal's structure and ground state.", "With spin–orbit coupling a gap in r²SCAN is usually too narrow, so it needn't be nearer the real one than the gap without."], "caution": "Some of these results are doubtful; see the notes after them.", "values": {"host_band_gap_eV": 3.29, "stable_charges": [1, -1], "transition_levels": [{"charges": "+1/-1", "above_valence_band_eV": 0.62, "below_conduction_band_eV": 2.67}]}, "structure": {"origin_choice": 2, "cell": {"a": 5.121, "c": 11.621}, "sites": [["Bi", "4a", 0, 0.25, 0.125], ["V", "4b", 0, 0.25, 0.625], ["O", "16f", 0.1391, 0.0011, 0.7037]], "relaxed_in": "r²SCAN", "starting_structure": "a measured one from the Crystallography Open Database"}, "ground_state": {"method": "r²SCAN", "program": "our DFT code", "energy_above_hull_meV_per_atom": 0, "magnetic_order": "none"}, "notes_on_the_results": {"notes": ["VASP then ran HSE06 on three of the defect's structures and on the perfect cell, with the atoms held. Those are the states that were stable in r²SCAN or might become so, and the hybrid hasn't tested any other charge. The valence-band top is the perfect cell's highest level, moved by r²SCAN's step from its k-point to the true top, and the gap of 3.3 eV is HSE06's by our DFT code. These values leave out spin–orbit coupling, which narrows the ground state's gap by 0.14 eV.", "As the Fermi level rises through the gap, the defect's charge goes from +1 to −1. (+1/−1) lies 0.62 eV above the valence-band top and 2.67 eV below the conduction-band bottom. It takes more than one electron at once (negative U), and there the charge 0 lies 0.45 eV higher.", "Counting from the valence-band top, the study from r²SCAN's energies, in the same gap, has (+1/−1) at 0.37 eV.", "At a charge of −1, it has 4 O at 1.67 Å, where V had 4 O at 1.72 Å. At a charge of +1, it has 5 O at 1.63 to 1.77 Å, where V had 4 O at 1.72 Å, and lies 0.7 Å off the site, and one O atom has moved 1.0 Å towards the defect's site.", "At a charge of 0, HSE06 leaves a force of 0.7 eV/Å, net of any in the perfect cell, on an atom of a localised state that misses being stable by 0.45 eV, so that state might gain up to some tenths of an eV by relaxing.", "The remaining notes are on the crystal's structure and ground state.", "The crystal's relaxation began in space group C2/c with 12 atoms in the primitive cell, and ended within 0.03 Å of the higher symmetry of space group I4_1/a.", "Without spin–orbit coupling, a wide gap in r²SCAN of an oxide of Bi is typically within about 10% of the measured edge of absorption."]}, "run_times": {"this_property": ["Our DFT code, r²SCAN single point (12 atoms, 75 k-points): 6 s on 4 vCPUs (AMD EPYC).", "Our DFT code, HSE06 single point with band energies (12 atoms, 75 k-points, bands at 5 k-points): 73 s on 16 vCPUs (AMD EPYC).", "Our DFT code, r²SCAN single point with band energies (12 atoms, 128 k-points, bands at 4 k-points): 7 s on 4 vCPUs (AMD EPYC).", "Our DFT code, r²SCAN DFPT Γ-point phonons, permittivity and Born charges with their ground state (12 atoms, 128 k-points, further k-points of its own for the field's response): 29 s on 16 vCPUs (AMD EPYC).", "Our DFT code, r²SCAN DFPT Γ-point phonons with their ground state (12 atoms, 432 k-points): 52 s on 16 vCPUs (Intel Xeon).", "pydefect, finite-size charge corrections, 19 runs: 2 to 4 s each on 4 vCPUs, summing to 43 s.", "Its runs, timed or not, include those on the perfect crystal, and the semilocal search for the defect's structures."]}}